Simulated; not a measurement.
{"formula": "Mn2Al5", "space_group": "C2/m", "property": "magnetic moments under pressure", "method": {"name": "r²SCAN, from cells of slightly less and more volume with the shape and atoms relaxed, at 0 K", "program": "dft", "known_error": "In our tests of r²SCAN on three strongly magnetic metals, the net moment's fall with pressure was within 12% of the measured one in two of them, but three times too small in YFe₂, and in 29 crystals whose d ln m/d ln V was 1 or more, another meta-GGA found no magnetic order in half, and typically differed by a factor of two in the rest."}, "notes": ["The remaining notes are on the crystal's structure and ground state.", "r²SCAN can give a metal moments that are too large, or that the real one lacks, and can choose the wrong order."], "caution": "The crystal's structure or ground state is in some doubt; see the notes after the results.", "structure": {"cell": {"a": 8.592, "b": 3.861, "c": 6.255, "beta": 101.15}, "sites": [["Mn", "4i", 0.2888, 0, 0.844], ["Al", "2a", 0, 0, 0], ["Al", "4i", 0.1448, 0, 0.428], ["Al", "4i", 0.4228, 0, 0.2661]], "relaxed_in": "r²SCAN", "starting_structure": "a calculated one from the Alexandria database"}, "values": {"log_moment_slope_with_log_volume": 1.42, "hydrostatic_bulk_modulus_GPa": 89.4}, "ground_state": {"method": "r²SCAN", "program": "dft", "energy_above_hull_meV_per_atom": 38, "magnetic_order": "antiferromagnetic"}, "notes_on_the_results": {"notes": ["With 2% less and more volume (steps of 0.02 in ln V), and the shape and atoms relaxed, in the same magnetic order, the pressure changes by +1.88 and −1.70 GPa, which is a bulk modulus of 89.4 GPa. Each 1% of volume changes a by 0.40%, b by 0.31% and c by 0.28%, and the angles too.", "The integral of the spin density's size, which is 1.05 μB per atom, changes by −2.89% when squeezed and by +2.79% when stretched, so d ln m/d ln V is 1.42.", "The remaining notes are on the crystal's structure and ground state.", "The crystal's relaxation began in space group R-3m with 7 atoms in the primitive cell, and didn't keep that symmetry.", "Another structure of this formula, one built by analogy with a form of Co₂Al₅, in space group P6_3/mmc, lies 26 meV per atom below the crystal.", "Against the structure on which the magnetic orders were first compared, the lowest one's relaxation strains the crystal by up to 18.2% and shifts atoms by up to 0.06 Å."]}, "run_times": {"this_property": ["r²SCAN relaxation in a fixed cell, 9 runs (14 atoms, 440 k-points, spin-polarised): from 12 s (2 steps) to 50 s (4 steps) on 16 vCPUs, summing to 4.5 min."]}}